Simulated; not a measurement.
{"formula": "CsGdCdTe3", "space_group": "Cmcm", "property": "Mössbauer parameters", "of": {"nucleus": "155Gd"}, "method": {"name": "r²SCAN+rVV10", "program": "dft", "known_error": "In our tests its isomer shifts missed 17 measured ones by 0.02 mm/s on average, of a range of 0.7."}, "notes": ["The parameters are for atoms at rest. Velocities are for the γ ray of 86.5 keV. The coupling is eQVzz, for the ground level's tabulated quadrupole moment Q of +1270 mb (Stone, IAEA, INDC(NDS)-0833, 2021).", "The isomer shift is against a source in SmPd₃, from the density at the nucleus by a straight line that is fitted to the measured shifts of 17 sites. Thirteen of those sites are in closely related silicides, and none is in an oxide. In our tests on three metals, Vzz was 0.4 to 1.6 times the measured one.", "Spin–orbit coupling is left out, which can move the gradients at and beside Gd and Te. In our tests it moved some heavy elements' by next to nothing, and Bi's in Bi₂Se₃ by over half.", "The gradients are those of the magnetic state, whose order, uneven filling of the orbitals or slight distortion can give a site a gradient or an asymmetry that the structure's symmetry forbids.", "The remaining notes are on the crystal's structure and ground state.", "The gap in r²SCAN+rVV10 is typically 20 to 30% too narrow, by our tests.", "With spin–orbit coupling a gap in r²SCAN+rVV10 is usually too narrow, so it needn't be nearer the real one than the gap without.", "r²SCAN+rVV10 can choose the wrong magnetic order, or give one to a crystal that really has none."], "caution": "The crystal's structure or ground state is in some doubt; see the notes after the results.", "structure": {"cell": {"a": 4.526, "b": 16.703, "c": 11.843}, "sites": [["Cs", "4c", 0, 0.2519, 0.25], ["Gd", "4a", 0, 0, 0], ["Cd", "4c", 0, 0.5407, 0.25], ["Te", "4c", 0, 0.9356, 0.25], ["Te", "8f", 0, 0.3743, 0.5471]], "relaxed_in": "r²SCAN+rVV10", "starting_structure": "a measured one from the Crystallography Open Database"}, "values": {"sites": {"Gd": {"isomer_shift_mm_per_s": 0.55, "quadrupole_coupling_mm_per_s": 3.0, "Vzz_1e21_V_per_m2": 6.81, "asymmetry": 0.05, "Vzz_axis": "along c"}}}, "ground_state": {"method": "r²SCAN+rVV10", "program": "dft", "energy_above_hull_meV_per_atom": 0, "magnetic_order": "antiferromagnetic"}, "notes_on_the_results": {"notes": ["No hyperfine field is given, since in our tests at Eu and Gd its contact part was 3 to 8 times the whole measured field.", "The remaining notes are on the crystal's structure and ground state.", "The ground state's band edges weren't searched for again with spin–orbit coupling, so its gap with that may be too wide."]}, "run_times": {"this_property": ["r²SCAN+rVV10 single point with electric field gradients (24 atoms, 48 k-points, spin-polarised): 2.1 min on 16 vCPUs (AMD EPYC)."]}}